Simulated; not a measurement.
{"formula": "NaPuWMoO8", "space_group": "I-4", "property": "magnetic ordering temperature, exchange couplings and magnons", "method": {"name": "r²SCAN+U (U = 1 eV on Pu, 3 eV on W and 2.7 eV on Mo) fit to collinear orders' energies, with a classical Monte Carlo", "program": "The DFT code and UppASD 6.0.2", "known_error": "Our tests had too few crystals with such spins to give its error."}, "notes": ["These values belong to the calculated collinear order, which may well not be the real one, and another order would have others.", "The couplings are from the energies of collinear orders, with the relaxed crystal held. 6 runs were made, in cells of up to 24 atoms. The k-meshes have 32 to 36 points. The order's distortion, which is averaged out of the structure, is left out of these runs too. It lowers the calculated order, so the model can understate that order's stability and its ordering temperature.", "The Curie–Weiss temperature is much rougher than an ordering temperature, and can have the wrong sign where couplings compete.", "With the same couplings, quantum spins S would have mean-field and Curie–Weiss temperatures (S + 1)/S times as large as these classical ones.", "With a U the couplings and magnons may still be too strong. Classical spins order too low, which can hide that in the temperature.", "The remaining notes are on the crystal's structure and ground state.", "With spin–orbit coupling a gap in r²SCAN+U is usually too narrow, so it needn't be nearer the real one than the gap without.", "r²SCAN+U can choose the wrong magnetic order, or give one to a crystal that really has none."], "caution": "The crystal's structure or ground state is in some doubt; see the notes after the results.", "values": {"curie_temperature_K": null}, "structure": {"cell": {"a": 5.295, "c": 11.395}, "sites": [["Na", "2a", 0, 0, 0], ["Pu", "2c", 0, 0.5, 0.25], ["W", "2d", 0, 0.5, 0.75], ["Mo", "2b", 0, 0, 0.5], ["O", "8g", 0.1471, 0.2351, 0.4119], ["O", "8g", 0.1555, 0.7401, 0.8339]], "relaxed_in": "r²SCAN+U (U = 1 eV on Pu, 3 eV on W and 2.7 eV on Mo)", "starting_structure": "a calculated one from the Open Quantum Materials Database"}, "ground_state": {"method": "r²SCAN+U", "program": "dft", "energy_above_hull_meV_per_atom": 2, "magnetic_order": "ferromagnetic", "kind_of_order_is_decided_in_this_method": false}, "notes_on_the_results": {"notes": ["Because of the f moments of Pu, none of the figures below is given as a value.", "They are fitted to E = −Σ J e·e over pairs of unit vectors, so a positive J favours parallel spins. There are 3 couplings, out to 7.5 Å, which take in those of longer bonds. They have as many terms as there are energies, so nothing tests the fit. The spins are Pu 5.0 μB, by the orders' net moments. Spin–orbit coupling is left out, and the functional describes the f moments of Pu badly, so what follows may be far from the truth.", "The chief couplings in meV, each with the first atom's number of such neighbours: Pu–Pu +0.14 (4 at 5.30 Å), +0.06 (8 at 6.82 Å), −0.05 (4 at 7.49 Å).", "All of one atom's couplings add up to: Pu +0.84 meV.", "In the model this order is stable against every small turn, so no spiral, canting or other order lies lower.", "In a classical Monte Carlo (UppASD) it orders at 2.3 K, against 3.2 K in mean field. The Curie–Weiss temperature is +3.2 K for these classical spins.", "Magnons, by UppASD's linear spin-wave theory without anisotropy: their band is 0.64 meV wide, and the stiffness D of ħω = Dq² is 1.5 meV Å², the geometric mean of three principal values that run from 1.0 to 3.3. That is an exchange stiffness A of 0.02 pJ/m.", "The remaining notes are on the crystal's structure and ground state.", "The ground state's moments on plutonium are the spins alone, without the orbital moments that spin–orbit coupling brings. The real moments on plutonium, and their order, may be quite different, or they may vanish.", "The magnetic order is undecided, since the lowest states are too close to rank with confidence.", "The gap depends on the order: in r²SCAN+U and on the same k-points, another state, with opposed spins and no net moment, has a gap that is 0.09 eV wider.", "An order of the f orbitals strains the crystal by up to 0.3% and shifts atoms by up to 0.03 Å, which is averaged out in the structure that is given."]}, "run_times": {"this_property": ["r²SCAN+U single point, 4 runs (24 atoms, spin-polarised): from 27 s (32 k-points) to 49 s (36 k-points) on 16 vCPUs, summing to 2.7 min.", "r²SCAN+U single point, 2 runs (24 atoms, 36 k-points, spin-polarised): 3.1 to 3.2 min each on 4 vCPUs (Intel Xeon).", "UppASD, classical Heisenberg Monte Carlo temperature scan with the model's ground state and spin waves (1 spin and 8 couplings per cell, supercells of some thousands of spins): 18 s on 16 vCPUs (AMD EPYC).", "Together these used 74 vCPU-minutes."]}}